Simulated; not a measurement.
{"formula": "AgAu2PS4", "space_group": "I222", "property": "band gap under pressure", "method": {"name": "r²SCAN+rVV10, from cells of slightly less and more volume with the shape and atoms relaxed, at 0 K", "program": "dft", "known_error": "In our tests of r²SCAN on nine mostly stiff crystals without moments, the gap's dE/d ln V was on average 1.0 eV from the measured one and its dE/dP 7 meV per GPa, though a soft crystal's error per GPa can be many times that."}, "notes": ["Its molecules, chains or layers are only weakly bound to one another, so the modulus, and any slope per GPa, is rough.", "The slopes leave out spin–orbit coupling, which can change them.", "The remaining notes are on the crystal's structure and ground state.", "r²SCAN+rVV10 puts Cu's and Ag's filled d levels too high, so such a compound's gap is typically 0.6 to 1.1 eV too narrow, and can close.", "With spin–orbit coupling a gap in r²SCAN+rVV10 is usually too narrow, so it needn't be nearer the real one than the gap without."], "caution": "Some of these results are doubtful; see the notes after them.", "values": {"gap_slope_with_pressure_meV_per_GPa": null, "gap_slope_with_log_volume_eV": null, "least_direct_gap_slope_with_log_volume_eV": 4.43, "hydrostatic_bulk_modulus_GPa": 27.0}, "structure": {"cell": {"a": 6.026, "b": 6.352, "c": 8.967}, "sites": [["Ag", "2a", 0, 0, 0], ["Au", "4h", 0.5, 0.2561, 0], ["P", "2d", 0, 0.5, 0], ["S", "8k", 0.1847, 0.3118, 0.8558]], "relaxed_in": "r²SCAN+rVV10", "starting_structure": "a calculated one from the Alexandria database"}, "ground_state": {"method": "r²SCAN+rVV10", "program": "dft", "energy_above_hull_meV_per_atom": 40, "band_gap_eV": 1.44, "band_gap_with_spin_orbit_eV": 1.3, "magnetic_order": "none"}, "notes_on_the_results": {"notes": ["With 2% less and more volume (steps of 0.02 in ln V), and the shape and atoms relaxed, the pressure changes by +0.58 and −0.50 GPa, which is a bulk modulus of 27.0 GPa. Each 1% of volume changes a by 0.07%, b by 0.27% and c by 0.66%.", "The r²SCAN+rVV10 gap changes by −96 meV when squeezed and by +81 meV when stretched. Those make no single slope, as the bottom of the conduction bands moves to another k-point when squeezed. The squeezed side alone gives a dE/d ln V of 4.78 eV and the stretched side 4.05, and neither counts as a result.", "The least direct gap changes by −90 meV when squeezed and by +87 meV when stretched, so its dE/d ln V is 4.43 eV and its dE/dP is −164.1 meV per GPa.", "A small strain leads to a lower energy, so the structure may be unstable, and these results are for it with its symmetry kept."]}, "run_times": {"this_property": ["r²SCAN+rVV10 relaxation in a fixed cell, 6 runs (8 atoms, 6×6×6 k-mesh): from 8 s (1 step) to 17 s (5 steps) on 16 vCPUs (AMD EPYC), summing to 69 s.", "r²SCAN+rVV10 single point with band energies, 3 runs (8 atoms, bands at 57 k-points): from 15 s (4×4×4 k-mesh) to 15 s (48 k-points) on 4 vCPUs (AMD EPYC), summing to 45 s.", "Together these used 21 vCPU-minutes."]}}